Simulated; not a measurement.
{"formula": "ScMgGa2", "space_group": "P4/mmm", "property": "electric field gradients and quadrupole couplings", "method": {"name": "r²SCAN", "program": "dft", "known_error": "In our tests on 74 crystals, 83 quadrupole couplings of various elements lay typically 10% from the measured ones, and within 25% four times in five, though small ones can be far off."}, "notes": ["The gradients are for atoms at rest. Vzz is the tensor's principal value of largest size. A coupling is the size of eQVzz/h, for the isotope's tabulated quadrupole moment Q (Stone, IAEA, INDC(NDS)-0833, 2021)."], "caution": "Some of these results are doubtful; see the notes after them.", "values": {"sites": {"Sc": {"Vzz_1e21_V_per_m2": -0.86, "asymmetry": 0.0, "isotope": "45Sc", "quadrupole_coupling_size_MHz": 4.55, "highest_NQR_line_MHz": 0.976}, "Mg": {"Vzz_1e21_V_per_m2": 0.55, "asymmetry": 0.0, "isotope": "25Mg", "quadrupole_coupling_size_MHz": 2.62, "highest_NQR_line_MHz": 0.787}, "Ga": {"Vzz_1e21_V_per_m2": -7.17, "asymmetry": 0.88, "Vzz_axis": "along c", "isotope": "69Ga", "quadrupole_coupling_size_MHz": 29.6, "highest_NQR_line_MHz": 16.6}}}, "structure": {"cell": {"a": 4.221, "c": 4.028}, "sites": [["Sc", "1a", 0, 0, 0], ["Mg", "1c", 0.5, 0.5, 0], ["Ga", "2e", 0, 0.5, 0.5]], "relaxed_in": "r²SCAN", "starting_structure": "a calculated one from the Alexandria database"}, "ground_state": {"method": "r²SCAN", "program": "dft", "energy_above_hull_meV_per_atom": 0, "magnetic_order": "none"}, "notes_on_the_results": {"notes": ["By Löwdin's projections, Ga's p orbital along the axis of Vzz holds 1.09 electrons, and the two across it 0.78 each on average. These counts move charge from anions to cations, so they compare only between sites with like neighbours, and to about 0.03 electron. In our tests such counts followed large changes of a gradient, but not always those of about 10%.", "At Sc and Mg, a coarser mesh of k-points may change the gradient by up to a quarter, or by 0.04 × 10²¹ V/m² where it is small.", "Where the asymmetry is near 1, Vzz's sign and axis say little."]}, "run_times": {"this_property": ["r²SCAN single point with electric field gradients (4 atoms, 13,718 k-points): 13 s on 16 vCPUs (AMD EPYC).", "r²SCAN single point with electric field gradients (4 atoms, 5,488 k-points): 18 s on 4 vCPUs (AMD EPYC).", "r²SCAN single point (4 atoms, 2,816 k-points): 16 s on 4 vCPUs (AMD EPYC).", "Together these used 5.7 vCPU-minutes."]}}